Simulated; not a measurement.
{"formula": "CrPt8", "space_group": "I4/mmm", "property": "Bader charges", "method": {"name": "r²SCAN, with Bader's analysis of the density", "program": "our DFT code", "known_error": "In our tests on over 100 crystals, our DFT code's and VASP's mean charges of an element differed by 0.01 e in the median, and by about 0.3 e at most, in perchlorates, where our DFT code's match a calculation with all the electrons."}, "notes": ["Sites are numbered by element in the order of the structure's list, and are given only where an element's atoms differ by 0.05 e or more.", "A Bader charge is not an oxidation state: in a salt it's usually smaller, and in an alloy it also counts how the atoms share the space.", "Our own script averages the atoms' charges, and gives any maximum of the density on a bond between two like atoms of a non-metal or metalloid to those atoms.", "Electrons between the atoms, as in an electride, count as an atom's unless the density has a maximum there.", "The values leave out spin–orbit coupling.", "The remaining notes are on the crystal's structure and ground state.", "r²SCAN can give a metal moments that are too large, or that the real one lacks, and can choose the wrong order."], "structure": {"cell": {"a": 8.328, "c": 3.906}, "sites": [["Cr", "2a", 0, 0, 0], ["Pt", "8h", 0.3371, 0.3371, 0], ["Pt", "8i", 0.3296, 0, 0]], "relaxed_in": "r²SCAN", "starting_structure": "a calculated one, made by putting other elements into a structure from the Materials Project or the Crystallography Open Database and relaxing it with the learned potential PET-OMat"}, "values": {"mean_charges_e": {"Cr": 1.23, "Pt": -0.15}, "charges_of_unlike_sites_e": {"Pt1": -0.18, "Pt2": -0.13}, "mean_basin_volumes_Å3": {"Cr": 9.2, "Pt": 15.8}}, "ground_state": {"method": "r²SCAN", "program": "our DFT code", "energy_above_hull_meV_per_atom": 0, "magnetic_order": "ferromagnetic"}, "run_times": {"this_property": ["Our DFT code, r²SCAN single point with Bader charges (9 atoms, 648 k-points, spin-polarised): 76 s on 4 vCPUs (AMD EPYC)."]}}